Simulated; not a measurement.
{"formula": "MoRh5", "space_group": "Cmmm", "property": "electric field gradients and quadrupole couplings", "method": {"name": "r²SCAN", "program": "dft", "known_error": "In our tests on 74 crystals, 83 quadrupole couplings of various elements lay typically 10% from the measured ones, and within 25% four times in five, though small ones can be far off."}, "notes": ["The gradients are for atoms at rest. Vzz is the tensor's principal value of largest size. A coupling is the size of eQVzz/h, for the isotope's tabulated quadrupole moment Q (Stone, IAEA, INDC(NDS)-0833, 2021). A site's number counts its element's sites in the structure's order."], "caution": "Some of these results are doubtful; see the notes after them.", "values": {"sites": {"Mo": {"Vzz_1e21_V_per_m2": 1.51, "asymmetry": 0.33, "Vzz_axis": "along c", "isotope": "95Mo", "quadrupole_coupling_size_MHz": 0.801, "highest_NQR_line_MHz": 0.236}, "Rh1": {"Vzz_1e21_V_per_m2": -2.2, "asymmetry": 0.28}, "Rh2": {"Vzz_1e21_V_per_m2": -1.89, "asymmetry": 0.77}, "Rh3": {"Vzz_1e21_V_per_m2": -0.99, "asymmetry": 0.38}}}, "structure": {"cell": {"a": 3.824, "b": 11.385, "c": 3.848}, "sites": [["Mo", "2a", 0, 0, 0], ["Rh", "2c", 0.5, 0, 0.5], ["Rh", "4i", 0, 0.3397, 0], ["Rh", "4j", 0, 0.1654, 0.5]], "relaxed_in": "r²SCAN", "starting_structure": "a calculated one from the Alexandria database"}, "ground_state": {"method": "r²SCAN", "program": "dft", "energy_above_hull_meV_per_atom": 8, "magnetic_order": "none"}, "notes_on_the_results": {"notes": ["By Löwdin's projections, Mo's d orbitals hold 5.07 electrons, and dxy + dx²−y² − (dxz + dyz)/2 − dz² is −0.01, with z along the axis of Vzz. These counts move charge from anions to cations, so they compare only between sites with like neighbours, and to about 0.03 electron. A positive imbalance makes Vzz more positive, but uneven p orbitals, which aren't counted, often outweigh it.", "At Rh1, Rh2 and Rh3, a coarser mesh of k-points may change the gradient by up to a quarter, or by 0.04 × 10²¹ V/m² where it is small."]}, "run_times": {"this_property": ["r²SCAN single point with electric field gradients (6 atoms, 4,500 k-points): 17 s on 16 vCPUs (AMD EPYC).", "r²SCAN single point with electric field gradients (6 atoms, 2,112 k-points): 42 s on 4 vCPUs (Intel Xeon).", "r²SCAN single point (6 atoms, 972 k-points): 19 s on 4 vCPUs (Intel Xeon).", "Together these used 8.6 vCPU-minutes."]}}